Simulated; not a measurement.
{"formula": "BaLaNi2P2", "space_group": "P-3m1", "property": "electric field gradients and quadrupole couplings", "method": {"name": "r²SCAN", "program": "our DFT code", "known_error": "In our tests on 74 crystals, 83 quadrupole couplings of various elements lay typically 10% from the measured ones, and within 25% four times in five, though small ones can be far off."}, "notes": ["The gradients are for atoms at rest. Vzz is the tensor's principal value of largest size. A coupling is the size of eQVzz/h, for the isotope's tabulated quadrupole moment Q (Stone, IAEA, INDC(NDS)-0833, 2021).", "The gradient at Ni is less sure than the known error says. In our repeats of gradients over 0.3 × 10²¹ V/m² that passed our other checks, our DFT code's and VASP's sizes differed by over a quarter at 17 of 48 sites of Ni and 12 of 44 of Ir, against 4% of all others."], "caution": "Some of these results are doubtful; see the notes after them.", "values": {"sites": {"Ba": {"Vzz_1e21_V_per_m2": -17.4, "asymmetry": 0.0, "isotope": "137Ba", "quadrupole_coupling_size_MHz": 99.4, "highest_NQR_line_MHz": 49.7}, "La": {"Vzz_1e21_V_per_m2": -6.28, "asymmetry": 0.0, "Vzz_axis": "along c", "isotope": "139La", "quadrupole_coupling_size_MHz": 31.3, "highest_NQR_line_MHz": 6.7}, "Ni": {"Vzz_1e21_V_per_m2": 4.77, "asymmetry": 0.0, "isotope": "61Ni", "quadrupole_coupling_size_MHz": 18.7, "highest_NQR_line_MHz": 9.33}, "P": {"Vzz_1e21_V_per_m2": -2.27, "asymmetry": 0.0}}}, "structure": {"cell": {"a": 3.998, "c": 8.926}, "sites": [["Ba", "1a", 0, 0, 0], ["La", "1b", 0, 0, 0.5], ["Ni", "2d", "1/3", "2/3", 0.2689], ["P", "2d", "1/3", "2/3", 0.7309]], "relaxed_in": "r²SCAN", "starting_structure": "a guess, made by putting other elements into a known structure and scaling its cell"}, "ground_state": {"method": "r²SCAN", "program": "our DFT code", "energy_above_hull_meV_per_atom": 62, "magnetic_order": "none"}, "notes_on_the_results": {"notes": ["At Ba, Ni and P, a coarser mesh of k-points may change the gradient by up to a quarter, or by 0.04 × 10²¹ V/m² where it is small."]}, "run_times": {"this_property": ["Our DFT code, r²SCAN single point with electric field gradients (6 atoms, 3,888 k-points): 16 s on 16 vCPUs (AMD EPYC).", "Our DFT code, r²SCAN single point with electric field gradients (6 atoms, 1,701 k-points): 27 s on 4 vCPUs (AMD EPYC).", "Together these used 6.1 vCPU-minutes."]}}